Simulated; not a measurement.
{"formula": "NbRh2Pd2", "space_group": "Cmcm", "property": "electric field gradients and quadrupole couplings", "method": {"name": "r²SCAN", "program": "our DFT code", "known_error": "In our tests on 74 crystals, 83 quadrupole couplings of various elements lay typically 10% from the measured ones, and within 25% four times in five, though small ones can be far off."}, "notes": ["The gradients are for atoms at rest. Vzz is the tensor's principal value of largest size. A coupling is the size of eQVzz/h, for the isotope's tabulated quadrupole moment Q (Stone, IAEA, INDC(NDS)-0833, 2021). A site's number counts its element's sites in the structure's order."], "caution": "Some of these results are doubtful; see the notes after them.", "structure": {"cell": {"a": 3.896, "b": 19.568, "c": 3.889}, "sites": [["Nb", "4c", 0, 0.1552, 0.25], ["Rh", "4c", 0, 0.3516, 0.25], ["Rh", "4c", 0, 0.7499, 0.25], ["Pd", "4c", 0, 0.5512, 0.25], ["Pd", "4c", 0, 0.9467, 0.25]], "relaxed_in": "r²SCAN", "starting_structure": "a calculated one from the Alexandria database"}, "values": {"sites": {"Nb": {"Vzz_1e21_V_per_m2": -1.52, "asymmetry": 0.49, "Vzz_axis": "along b", "isotope": "93Nb", "quadrupole_coupling_size_MHz": 11.8, "highest_NQR_line_MHz": 1.93}, "Rh1": {"Vzz_1e21_V_per_m2": -7.24, "asymmetry": 0.13}, "Rh2": {"Vzz_1e21_V_per_m2": 0.23, "asymmetry": 0.25}, "Pd1": {"Vzz_1e21_V_per_m2": -3.54, "asymmetry": 0.81, "isotope": "105Pd", "quadrupole_coupling_size_MHz": 56.5, "highest_NQR_line_MHz": 15.4}, "Pd2": {"Vzz_1e21_V_per_m2": -2.98, "asymmetry": 0.98, "isotope": "105Pd", "quadrupole_coupling_size_MHz": 47.6, "highest_NQR_line_MHz": 12.6}}}, "ground_state": {"method": "r²SCAN", "program": "our DFT code", "energy_above_hull_meV_per_atom": 54, "magnetic_order": "none"}, "notes_on_the_results": {"notes": ["By Löwdin's projections, Nb's d orbitals hold 4.05 electrons, and dxy + dx²−y² − (dxz + dyz)/2 − dz² is −0.07, with z along the axis of Vzz. These counts move charge from anions to cations, so they compare only between sites with like neighbours, and to about 0.03 electron. A positive imbalance makes Vzz more positive, but uneven p orbitals, which aren't counted, often outweigh it.", "The gradient at Pd1 and Pd2 is what is left of large parts that cancel. In our repeats of gradients over 0.3 × 10²¹ V/m² that passed our other checks, our DFT code's and VASP's sizes differed by over a quarter at 3 of 36 sites of Pd and 12 of 55 of Pt.", "At Rh1, Rh2, Pd1 and Pd2, a coarser mesh of k-points may change the gradient by up to a quarter, or by 0.04 × 10²¹ V/m² where it is small.", "Where the asymmetry is near 1, Vzz's sign and axis say little."]}, "run_times": {"this_property": ["Our DFT code, r²SCAN single point with electric field gradients, 2 runs (10 atoms): 16 s (1,280 k-points) and 39 s (2,700 k-points) on 16 vCPUs.", "Our DFT code, r²SCAN single point (10 atoms, 640 k-points): 60 s on 4 vCPUs (Intel Xeon).", "Together these used 19 vCPU-minutes."]}}